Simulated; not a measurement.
{"formula": "W2NiRh", "space_group": "Pmm2", "property": "Bader charges", "method": {"name": "r²SCAN, with Bader's analysis of the density", "program": "our DFT code", "known_error": "In our tests on over 100 crystals, our DFT code's and VASP's mean charges of an element differed by 0.01 e in the median, and by about 0.3 e at most, in perchlorates, where our DFT code's match a calculation with all the electrons."}, "notes": ["A Bader charge is not an oxidation state: in a salt it's usually smaller, and in an alloy it also counts how the atoms share the space.", "Our own script averages the atoms' charges, and gives any maximum of the density on a bond between two like atoms of a non-metal or metalloid to those atoms.", "Electrons between the atoms, as in an electride, count as an atom's unless the density has a maximum there.", "The values leave out spin–orbit coupling."], "values": {"mean_charges_e": {"W": 0.56, "Ni": -0.36, "Rh": -0.77}, "mean_basin_volumes_Å3": {"W": 14.3, "Ni": 11.8, "Rh": 15.1}}, "structure": {"cell": {"a": 2.702, "b": 4.336, "c": 4.749}, "sites": [["W", "1a", 0, 0, 0], ["W", "1b", 0, 0.5, 0.3455], ["Ni", "1c", 0.5, 0, 0.4942], ["Rh", "1d", 0.5, 0.5, 0.8273]], "relaxed_in": "r²SCAN", "starting_structure": "a calculated one from the Alexandria database"}, "ground_state": {"method": "r²SCAN", "program": "our DFT code", "energy_above_hull_meV_per_atom": 107, "magnetic_order": "none"}, "run_times": {"this_property": ["Our DFT code, r²SCAN single point with Bader charges (4 atoms, 3,740 k-points): 55 s on 4 vCPUs (AMD EPYC)."]}}